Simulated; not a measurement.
{"fragment": "cyclo[C(C)CCHCHCH]", "formula": "C6H3", "face": "Ir(111)", "about": "Part of a network of reactions for the thermal atomic layer deposition of Ir on itself. The slab was cut from the crystal at rev-vdW-DF2's lattice (a = 3.859 Å), and is 11.1 Å thick, with its lowest 67% of atoms held. In rev-vdW-DF2's tests of this slab with Cl, CO and an adatom, a finer k-mesh than the energies' moved an energy of adsorption by up to 0.02 eV (1.0%), a wider cell (where the site was the same) by 0.05 eV (2.3%), and more held layers by 0.06 eV (2.9%), where the percentages are of those energies' mean size.", "method": "Plane-wave PAW DFT. rev-vdW-DF2 made the structures and vibrations, from starts that learned potentials proposed, and r²SCAN+rVV10, optB88-vdW and RPBE are single points on those structures. optB88-vdW is close kin to rev-vdW-DF2, so their agreement shows little, and RPBE has no dispersion, so it binds large fragments too weakly. A star marks what is adsorbed. Each fragment is alone in its cell on a clean face, where a film that grows is crowded and rough. Energies are electronic, with no zero-point energy unless they say so. The slab is Ir96, with its lowest 64 atoms held, in a cell of 1.03 nm² by 27.5 Å, with a dipole correction. Its k-mesh is 2×2 shifted for structures and 3×3 shifted for energies, which are extrapolated from a Gaussian smearing of 0.2 eV. Each energy had a search for lower electronic states. rev-vdW-DF2's also tested for a magnet, and the other methods have spin only where it found one. Free molecules and solids were relaxed in rev-vdW-DF2 too, in cells and meshes of their own, and each method has one cutoff for them and the slab. Atoms count as bonded within 1.22 times the sum of their covalent radii plus 0.1 Å, and hollows of different stacking aren't told apart. Wavenumbers are with the slab held still, so by the reduced mass the stretch of a bond to one of its atoms is too low, by up to about half where that atom is much the lighter.", "search": "The learned potential PET-MAD relaxed 64 starts, which were made by docking it at random sites. It then tried 32 changes to the lowest. Another learned potential relaxed 96 more starts. DFT relaxed 2 of the proposed structures.", "known_errors": ["Against 9 binding energies of H, O and small molecules on Ru, Rh and Ir, derived from measurements, the mean absolute error was 0.33 eV (29% of the mean size) in rev-vdW-DF2, 0.49 (43%) in r²SCAN+rVV10, 0.33 (29%) in optB88-vdW and 0.29 (25%) in RPBE. In rev-vdW-DF2, all of them were too strong. RPBE's error is mostly that of NH₃ and two alkanes, which it binds too weakly or not at all. In rev-vdW-DF2, 7 differences between them of over 0.2 eV (0.61 on average) were 25% off, and 100% had the right sign. So rev-vdW-DF2 missed our pass mark (0.2 eV and 25%, with differences under 50% off and 85% right in sign). Trends between faces are barely tested. No measured case had a halogen, a precursor or a large ligand, or was on Mo or a compound.", "A random 75 early fragments were searched again, about three times as hard and from another seed. In rev-vdW-DF2 that found a state over 0.1 eV lower (3% of a mean formation energy) in 6 of them, by at most 0.8 eV. The larger ones among them had had about 50 to 65 starts on PET-MAD, where later ones have 112."], "first_starts_that_became_something_else_on_PET-MAD": {"cyclo[C(C)CCHCCH]* + H*": 2, "cyclo[CCCCHCHCH]*": 2, "[C][CH]12[C][C]1[C]2[CH]* + H*": 1, "cyclo[CCCCCHCH]* + H*": 1, "others": 1}, "formation_energy_eV": {"reaction": "6 CH4(g) → cyclo[C(C)CCHCHCH]* + 10.5 H2(g)", "rev-vdW-DF2": 6.56, "r²SCAN+rVV10": 7.23, "optB88-vdW": 6.71, "RPBE": 8.52, "range": "1.96 eV, 27% of their mean size (0.67 eV without RPBE)", "signs": "agree"}, "in_rev-vdW-DF2": {"bonded": "C to 3 Ir; C to 1 Ir (×2); C to 2 Ir", "bonds_to_the_slab_Å": {"C1–Ir(s)": [2.0, 2.03, 2.11], "C2–Ir(s)": [2.2], "C3–Ir(s)": [2.0, 2.39], "C4–Ir(s)": [2.26]}, "own_bonds_Å": {"C1–C2": 1.46, "C2–C3": 1.48, "C3–C4": 1.47, "C4–H5": 1.09, "C4–C6": 1.47, "C6–H7": 1.09, "C2–C8": 1.46, "C6–C8": 1.37, "C8–H9": 1.09}, "bader_charge_e": -0.56, "bader_charges_e": {"C1": -0.37, "C2": -0.07, "C3": -0.19, "C4": -0.1, "H5": 0.07, "C6": -0.02, "H7": 0.06, "C8": -0.02, "H9": 0.07}, "work_function_eV": {"clean": 5.75, "with_it": 5.06}, "d_band_centre_of_the_bonded_atoms_when_clean_eV": -2.13, "largest_move_of_a_slab_atom_Å": 0.16, "wavenumbers_cm-1": "123 158 246 278 298 401 482 572 593 613 732 746 780 793 893 939 1001 1049 1078 1144 1233 1264 1345 1453 3062 3115 3136", "poses_and_their_eV_above_it_on_the_structures_mesh": [["C to 3 Ir; C to 1 Ir (×2); C to 2 Ir", 0.0], ["C to 3 Ir; C to 1 Ir (×2); C to 2 Ir", 0.04]], "structure_Å": "C1 0.00 0.00 1.29; C2 0.31 1.18 2.08; C3 1.51 1.95 1.67; C4 1.37 3.28 2.27; H5 2.25 3.84 2.61; C6 0.17 3.24 3.11; H7 -0.18 4.07 3.72; C8 -0.45 2.02 3.00; H9 -1.37 1.71 3.48; Ir(s) -1.49 -0.78 0.15; Ir(s) 1.34 -0.84 0.06; Ir(s) -0.14 1.65 -0.02; Ir(s) 2.69 1.56 0.11; Ir(s) 1.25 4.00 0.13"}, "run_times": ["a search for a fragment's poses with the learned potential PET-MAD (105 atoms): 473 s on 16 vCPUs (AMD EPYC).", "relaxations with a learned potential, and not DFT (105 atoms): 16 s on one shared H100.", "rev-vdW-DF2 relaxation of a slab, 3 runs (96 to 105 atoms): 58 to 115 s each on 16 vCPUs (AMD EPYC).", "rev-vdW-DF2 single point on a slab, with a search for lower electronic states, 3 runs (96 to 105 atoms): 30 to 561 s each on 16 vCPUs (AMD EPYC).", "r²SCAN+rVV10 single point on a slab, with a search for lower electronic states, 2 runs (96 to 105 atoms): 206 to 249 s each on 16 vCPUs (AMD EPYC).", "optB88-vdW single point on a slab, with a search for lower electronic states, 2 runs (96 to 105 atoms): 52 to 84 s each on 16 vCPUs (AMD EPYC).", "RPBE single point on a slab, with a search for lower electronic states, 2 runs (96 to 105 atoms): 39 to 55 s each on 16 vCPUs (AMD EPYC).", "rev-vdW-DF2 force constants of an adsorbate by finite differences in the DFT code, 2 runs (105 atoms): 538 to 617 s each on 16 vCPUs (AMD EPYC)."]}